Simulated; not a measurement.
{"formula": "Ir3ZnB2", "space_group": "Pmma", "property": "electric field gradients and quadrupole couplings", "method": {"name": "r²SCAN", "program": "dft", "known_error": "These runs use's own PAW data, which differ from the ground state's."}, "notes": ["The gradients are for atoms at rest. Vzz is the tensor's principal value of largest size. A coupling is the size of eQVzz/h, for the isotope's tabulated quadrupole moment Q (Stone, IAEA, INDC(NDS)-0833, 2021). A site's number counts its element's sites in the structure's order.", "Spin–orbit coupling is left out, which can move the gradients at and beside Ir. In our tests it moved some heavy elements' by next to nothing, and Bi's in Bi₂Se₃ by over half."], "caution": "Some of these results are doubtful; see the notes after them.", "structure": {"cell": {"a": 5.633, "b": 2.882, "c": 8.729}, "sites": [["Ir", "2a", 0, 0, 0], ["Ir", "4j", 0.0014, 0.5, 0.2874], ["Zn", "2e", 0.25, 0, 0.4937], ["B", "2e", 0.25, 0, 0.7893], ["B", "2f", 0.25, 0.5, 0.1095]], "relaxed_in": "r²SCAN", "starting_structure": "a calculated one from the Alexandria database"}, "values": {"sites": {"Ir1": {"Vzz_1e21_V_per_m2": -3.52, "asymmetry": 0.4, "Vzz_axis": "along b", "isotope": "191Ir", "quadrupole_coupling_size_MHz": 69.4, "highest_NQR_line_MHz": 35.6}, "Ir2": {"Vzz_1e21_V_per_m2": -12.9, "asymmetry": 0.43, "Vzz_axis": "at 53° to its shortest bond (to B)", "isotope": "191Ir", "quadrupole_coupling_size_MHz": 255, "highest_NQR_line_MHz": 131}, "Zn": {"Vzz_1e21_V_per_m2": -1.86, "asymmetry": 0.11, "isotope": "67Zn", "quadrupole_coupling_size_MHz": 5.49, "highest_NQR_line_MHz": 1.64}, "B1": {"Vzz_1e21_V_per_m2": 0.88, "asymmetry": 0.06, "isotope": "11B", "quadrupole_coupling_size_MHz": 0.861, "highest_NQR_line_MHz": 0.431}, "B2": {"Vzz_1e21_V_per_m2": 0.76, "asymmetry": 0.06, "isotope": "11B", "quadrupole_coupling_size_MHz": 0.748, "highest_NQR_line_MHz": 0.374}}}, "ground_state": {"method": "r²SCAN", "program": "dft", "energy_above_hull_meV_per_atom": 17, "magnetic_order": "none"}, "notes_on_the_results": {"notes": ["At Ir1, a coarser mesh of k-points changes the gradient by 11%.", "By Löwdin's projections in the DFT code, Ir1's d orbitals hold 7.79 electrons, and dxy + dx²−y² − (dxz + dyz)/2 − dz² is −0.15, with z along the axis of Vzz; Ir2's d orbitals hold 8.04 electrons, and dxy + dx²−y² − (dxz + dyz)/2 − dz² is +0.19, with z along the axis of Vzz. These counts move charge from anions to cations, so they compare only between sites with like neighbours, and to about 0.03 electron. A positive imbalance makes Vzz more positive, but uneven p orbitals, which aren't counted, often outweigh it.", "The gradient at Ir1 and Ir2 is less sure than the known error says.", "At Zn, B1 and B2, a coarser mesh of k-points may change the gradient by up to a quarter, or by 0.04 × 10²¹ V/m² where it is small."]}, "run_times": {"this_property": ["r²SCAN single point with electric field gradients (12 atoms, 1,280 k-points): 82 s on 4 vCPUs (Intel Xeon).", "r²SCAN single point with electric field gradients on a coarser k-mesh as a check (12 atoms, 576 k-points): 55 s on 4 vCPUs (Intel Xeon).", "r²SCAN single point (12 atoms, 576 k-points): 38 s on 4 vCPUs (AMD EPYC).", "Together these used 12 vCPU-minutes."]}}